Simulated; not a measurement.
{"formula": "Tl2ZrBr6", "space_group": "R-3", "property": "relaxed structure and formation energy", "method": {"name": "r²SCAN+rVV10", "program": "our DFT code"}, "notes": ["The values with spin–orbit coupling rest on a further run, with no atom moved. All the others leave it out. In our tests on six compounds, our DFT code and VASP differed by 0.01 eV per atom on average in the coupling's effect on the formation energy.", "The hull is built from a list of measured and predicted phases of these elements, in the same method. Most of those were relaxed by a learned potential and then loosely by DFT, which in a few left the potential's cell as it was.", "In our tests the cohesive energies of 22 transition metals missed by 0.4 eV per atom on average, and a compound carries its elements' errors in proportion.", "Without spin–orbit coupling, which lowers free atoms of Tl, Pb, Bi and Po, the cohesive energy is too high.", "The gap of a halide in r²SCAN+rVV10 is typically 25 to 35% too narrow, by our tests."], "caution": "Some of these results are doubtful; see the notes after them.", "structure": {"cell": {"a": 7.468, "c": 17.737}, "sites": [["Tl", "6c", 0, 0, 0.258], ["Zr", "3a", 0, 0, 0], ["Br", "18f", 0.0058, 0.4484, 0.751]], "relaxed_in": "r²SCAN+rVV10", "before_relaxation": {"source": "a calculated one, made by putting other elements into a structure from the Materials Project or the Crystallography Open Database and relaxing it with the learned potential PET-OMat", "space_group": "R-3", "cell": {"a": 7.829, "c": 19.418}, "sites": [["Tl", "6c", 0, 0, 0.296], ["Zr", "3a", 0, 0, 0], ["Br", "18f", 0.0269, 0.4339, 0.7454]]}}, "values": {"formation_energy_eV_per_atom": -1.357, "energy_above_hull_meV_per_atom": 5, "cohesive_energy_eV_per_atom": 3.53, "band_gap_eV": 2.88, "gap_is_direct": false, "least_direct_gap_eV": 2.92, "density_g_per_cm3": 5.69, "volume_Å3_per_atom": 31.73, "magnetic_order": "none", "formation_energy_with_spin_orbit_eV_per_atom": -1.314, "band_gap_with_spin_orbit_eV": 2.81, "least_direct_gap_with_spin_orbit_eV": 2.86, "dimensions_of_bonding": 3, "is_polar": false, "nearest_neighbours_Å": {"Zr–Br": 2.63, "Tl–Br": 3.33}, "neighbours": {"Tl": "9 Br (3 at 3.33, 3 at 3.61 and 3 at 3.76 Å) [3 more Br at 4.14 Å]", "Zr": "6 Br at 2.63 Å [ZrBr₆ octahedron]", "Br": "1 Zr at 2.63 Å and 3 Tl (1 at 3.33, 1 at 3.61 and 1 at 3.76 Å)"}, "lowest_mixture_of_other_formulas": [{"formula": "ZrBr4", "space_group": "P2/c", "share_of_atoms": 0.556, "formation_energy_eV_per_atom": -1.582, "structure_is_by_analogy": true}, {"formula": "TlBr", "space_group": "Pm-3m", "share_of_atoms": 0.444, "formation_energy_eV_per_atom": -0.954, "structure_is_from": "the Materials Project"}], "energy_above_that_mixture_meV_per_atom": -54}, "notes_on_the_results": {"notes": ["DFT reaches this structure both by itself and after a learned potential has taken the relaxation's first steps. No distortion of lower symmetry was looked for, except any that an order of spins or orbitals brings, so the crystal may be unstable against one.", "The crystal's relaxation moved far from the starting structure.", "Through its 9 Br, Tl shares a face with 1 Zr, edges with 6 Tl and 3 Zr, and corners with 6 Tl. Through its 6 Br, Zr shares faces with 2 Tl, and edges with 6 Tl.", "The crystal's strongest bonds, judged by their lengths, formed layers before its relaxation, and now form a three-dimensional network. A bond that joins them, Tl–Br, has shortened from 4.74 to 3.76 Å.", "The formation energy is relative to hcp Tl, ω-Zr (lower in r²SCAN+rVV10 than its usual form) and solid Br₂.", "The crystal lies 5 meV per atom above another structure of this formula, one from Alexandria in space group P2_1/c. That structure has a formation energy of −1.362 eV per atom and 32.0 Å³ per atom, and is listed with 18 atoms in its primitive cell. On its own mesh of k-points, that structure's gap is 2.7 eV in r²SCAN+rVV10.", "No moments survive from a start with parallel spins.", "The band gap is indirect, from a point near k = (0.07, 0.17, 0.38) to Γ. At their nearest, the two edges' k-points lie 0.24 Å⁻¹ apart. The least direct gap lies at a point near k = (0, 0.17, 0.33). Here k is in the reciprocal axes of the conventional cell."], "on_the_method": {"known_error": "On compounds with a large volume per atom in our tests, it missed measured formation enthalpies by 0.06 eV per atom and volumes by 1.7% on average. Its competing phases and elements may have used any of our builds. Put on one zero, their energies agreed within 0.13 meV per atom in nine of ten, but about one magnetic run in fifty ended in another state."}}, "run_times": {"relaxation_and_ground_state": ["Our DFT code, r²SCAN+rVV10 single point, 3 runs (9 atoms, 3×3×3 k-mesh): from 7 s (spin-polarised) to 7 s on 4 vCPUs, summing to 21 s.", "Our DFT code, r²SCAN+rVV10 relaxation, 3 runs (9 atoms): from 6 s (3×3×3 k-mesh, 2 steps) to 20 s (16 k-points, 8 steps) on 4 vCPUs, summing to 37 s.", "Our DFT code, r²SCAN+rVV10 relaxation (9 atoms, 5×5×5 k-mesh, 2 steps): 7 s on 16 vCPUs (Intel Xeon).", "Our DFT code, r²SCAN+rVV10 single point with band energies, 3 runs (9 atoms, 50 k-points): from 7 s (bands at 41 k-points) to 10 s (bands at 15 k-points) on 4 vCPUs, summing to 27 s.", "Our DFT code, r²SCAN+rVV10+SOC single point with band energies (9 atoms, 3×3×3 k-mesh, bands at 11 k-points): 4 s on 16 vCPUs (AMD EPYC).", "Together these used 8.6 vCPU-minutes."]}}